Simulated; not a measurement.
{"formula": "Co4As3S5", "space_group": "R3", "property": "band gap", "method": {"name": "HSE06, without phonons or spin–orbit coupling", "program": "The DFT code, with its own PAW data", "known_error": "In our tests on 44 magnetic insulators of 3d metals, HSE06 missed the measured gap, mostly an edge of absorption, by 0.7 eV on average, and was usually too wide."}, "notes": ["HSE06 can open a false gap in a magnetic chalcogenide, pnictide or intermetallic compound of V, Cr, Fe, Co or Ni that is really a metal, or make a real gap far too wide: in one of our tests three times the measured one.", "The remaining notes are on the crystal's structure and ground state.", "r²SCAN can give a metal moments that are too large, or that the real one lacks, and can choose the wrong order."], "values": {"band_gap_eV": 0.43, "gap_type": null, "least_direct_gap_eV": null, "sizes_of_the_largest_moments_within_atomic_spheres_μB": {"Co": 0.99}}, "structure": {"cell": {"a": 7.859, "c": 9.588}, "sites": [["Co", "3a", 0, 0, 0], ["Co", "9b", 0.0007, 0.5067, 0.992], ["As", "9b", 0.0074, 0.2519, 0.8672], ["S", "3a", 0, 0, 0.3781], ["S", "3a", 0, 0, 0.6058], ["S", "9b", 0.0909, 0.6772, 0.7876]], "relaxed_in": "r²SCAN", "starting_structure": "a calculated one, made by putting other elements into a structure from the Materials Project or the Crystallography Open Database and relaxing it with the learned potential PET-OMat"}, "ground_state": {"method": "r²SCAN", "program": "dft", "energy_above_hull_meV_per_atom": 40, "band_gap_eV": 0.0, "magnetic_order": "ferromagnetic"}, "notes_on_the_results": {"notes": ["By itself the majority spin has a gap of 0.43 eV, and the minority spin one of 1.89.", "The band edges were sought over the whole zone, but the least direct gap wasn't.", "HSE06's state is the lowest that the DFT code found in a search among other orbitals, spin states and valences, in the ground state's cell and magnetic order.", "It lies 5.1 meV per atom below the state that HSE06 reaches without a search, which has no gap.", "That search began from the moments of a lower state that a first one had met.", "Atoms of Co whose moments are alike in size in r²SCAN, at about 0.42 μB, have from 0.21 to 0.99 μB in it.", "Its electrons have less symmetry than the structure, which wasn't relaxed in that state.", "A distortion would probably widen the gap.", "The search can miss a lower state, and doesn't try orders of the charges or orbitals that need a larger cell.", "The gap is from a k-mesh of 108 points, and changes by under 1% on one of 256."]}, "run_times": {"this_property": ["HSE06 single point (12 atoms, 108 k-points, spin-polarised): 40 s on 16 vCPUs (Intel Xeon).", "HSE06 first search for a lower state of the electrons (12 atoms, 108 k-points, spin-polarised): 22 min on 16 vCPUs (Intel Xeon).", "HSE06 single point from a lower state's moments (12 atoms, 108 k-points, spin-polarised): 2.7 min on 16 vCPUs (Intel Xeon).", "HSE06 search for a lower state of the electrons (12 atoms, 108 k-points, spin-polarised): 16 min on 16 vCPUs (Intel Xeon).", "HSE06 single point with a search for the band edges (12 atoms, 108 k-points, spin-polarised): 1.8 min on 16 vCPUs (Intel Xeon).", "HSE06 single point with a search for the band edges, on a denser k-mesh (12 atoms, 256 k-points, spin-polarised): 4.6 min on 16 vCPUs (Intel Xeon).", "Together these used 13 vCPU-hours."]}}